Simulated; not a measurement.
{"formula": "Sr2CaAu6", "space_group": "P6/mmm", "property": "plasma frequency and Fermi velocity", "method": {"name": "r²SCAN", "program": "The DFT code and BoltzTraP2 26.3.1", "known_error": "In our tests on 28 metals, its plasma frequencies missed the measured ones by 13% in the median and were mostly too high, most of all in the magnets Fe and FeSn, at 1.7 and 2.6 times the measured."}, "notes": ["BoltzTraP2 interpolated the bands from 1300 irreducible k-points. The sums over the Fermi surface are at 300 K, without spin–orbit coupling. The plasma frequency is Drude's, unscreened. All electrons are taken to have one mean free path λ, which isn't calculated. Correlations that make electrons heavier are left out."], "structure": {"cell": {"a": 8.197, "c": 3.794}, "sites": [["Sr", "2c", "1/3", "2/3", 0], ["Ca", "1a", 0, 0, 0], ["Au", "6k", 0.3316, 0, 0.5]], "relaxed_in": "r²SCAN", "starting_structure": "a calculated one from the Alexandria database"}, "values": {"plasma_frequency_eV": 5.1, "rms_fermi_velocity_1e5_m_per_s": 8.98, "resistivity_times_mean_free_path_1e-16_ohm_m2": 17.8, "lowest_plasma_frequency_eV": 4.04, "highest_plasma_frequency_eV": 5.56, "resistivity_times_mean_free_path_along_best_axis_1e-16_ohm_m2": 15.3, "resistivity_times_mean_free_path_along_worst_axis_1e-16_ohm_m2": 26.9}, "ground_state": {"method": "r²SCAN", "program": "dft", "energy_above_hull_meV_per_atom": 19, "magnetic_order": "none"}, "notes_on_the_results": {"notes": ["The plasma frequency is 5.56 eV in the ab plane and 4.04 along c, with a root mean square of 5.10. On their own k-mesh, these sums have 0.30 states per eV and atom at the Fermi level.", "The resistivity times λ is 15.3 × 10⁻¹⁶ Ω m² in the ab plane and 26.9 along c, with a harmonic mean of 17.8."]}, "run_times": {"this_property": ["r²SCAN single point with band energies, 2 runs (9 atoms, 275 k-points): 20 s (bands at 49 k-points) and 28 s (bands at 90 k-points) on 4 vCPUs (AMD EPYC).", "r²SCAN single point with band energies, 8 runs (9 atoms, 275 k-points): from 11 s (bands at 208 k-points) to 19 s (bands at 650 k-points) on 16 vCPUs (AMD EPYC), summing to 2.2 min.", "BoltzTraP2, band interpolation and Boltzmann transport, 5 runs (9 atoms): from 14 s (6 bands, 49 irreducible k-points) to 39 s (5 bands, 1,300 irreducible k-points) on 4 vCPUs (AMD EPYC), summing to 1.8 min.", "Together these used 46 vCPU-minutes."]}}